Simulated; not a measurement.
{"subject": "Diffusion of one Ir adatom at a close-packed step of fcc Co(100)", "series": ["Adatoms at a close-packed step of fcc Co(100), in which the adatom changes", "Ir adatoms at a close-packed step of metals' fcc (100) faces, in which the substrate's metal changes"], "substrate": "The cell has Co₈₀ and one adatom, in 10.06 × 11.52 Å at 84°, and is 23.1 Å high. It was cut from the fcc crystal (a = 3.557 Å in RPBE), with close-packed rows along x, and its lowest 40 atoms are held. The slab is the vicinal (9 1 1) face, whose straight steps have no kinks and lie only four or five rows apart. In RPBE the slab's moments of over 0.3 μB are all parallel. The clean slab was relaxed in each semilocal method, also from one random shake, which found nothing lower by over 0.02 eV. No other reconstruction was tried, whatever the real face does.", "method": {"RPBE": "Plane-wave PAW in the DFT code, with a cutoff of 420 eV (the middle of a smooth one), 3 × 3 k-points centred on Γ, Gaussian smearing of 0.15 eV extrapolated to zero, and a dipole correction. Spin is collinear, with a free moment. Each site and saddle is converged to 0.03 eV/Å on DFT's own forces, and each saddle's DFT curvature along its path is negative or nearly zero, unless a doubt says otherwise. Forces had an SCF tolerance of 1e-6 eV an atom, which is looser than the default. Each energy had the default, and the program's search for lower electronic states. In a magnetic slab that search keeps the order of the slab's moments.", "r²SCAN+rVV10": "Converged in the same way at its own lattice constant (-1.5%), with a cutoff of 570 eV. Its points began at RPBE's, and it had no search of its own for other sites or paths.", "search": "The learned potential PET-OMat-S v1.0.0, corrected to this case's 67 RPBE points, proposed the structures. From 18 unlike places it found 4 sites and traced 6 paths between sites, and 1 exchange with one surface atom, of which DFT followed the lowest if it came within about 0.6 eV of the hops. Every energy here is DFT's, but which sites a saddle joins, and the stability of each point in other directions, rest on that corrected potential.", "left_out": "The energies have no zero-point or thermal part, and no spin–orbit coupling. The cell is neutral, and the surface has no defects but those named."}, "known_errors": ["Against 5 measured barriers along steps, r²SCAN+rVV10's median error is 35% (0.27 eV), and against 10 measured Ehrlich–Schwoebel barriers it is 0.15 eV (120% of their mean size), with 0.68 eV the worst. PBEsol's are 39% and 136%, and RPBE's 30% and 98%. Always guessing the median measured value would err by 18% and 0.05 eV (44%), so both miss our marks. It was noticed afterwards that one measured descent probably counts from a trap at the step's brink. Counted so, r²SCAN+rVV10's median error falls to 0.10 eV (85%), which still misses. Real steps have kinks, at which descent can be easier. On flat faces, mostly of metals, r²SCAN+rVV10's barriers have a median error of 26% against 87 measurements, which misses our mark of 20%.", "Against 26 measured adsorption energies of metal atoms, nearly all on metals, r²SCAN+rVV10's median error is 26% (0.53 eV; always guessing the measured median gives 15%), and it binds too strongly in 21. That misses our mark of 10%.", "A harder search from other starts, begun on another potential, was made for 7 random cases of this sort (1 slower one had not ended, and may do worse). It changed none of 27 barriers by over 0.03 eV, and 1 more had a value in only one of the searches. Rearranged structures are only met by chance, and it met one over 0.1 eV below the usual search's lowest in none of those cases.", "In 4 random cases at steps, one more layer with a finer k-mesh and more vacuum changed barriers by a mean of 0.02 eV (4% of their mean size) and at most 0.05 eV, and adsorption energies by a mean of 0.01 eV (1% or less of their mean size) and at most 0.01 eV. It changed one case's Ehrlich–Schwoebel barriers by more, from +0.09 to -0.06 eV by a hop, and from -0.07 to -0.16 by exchange. Wider terraces weren't tried. "], "meanings": "An adsorption energy is from the clean slab and the free atom, and is negative where the atom binds. The terrace's hop runs along the step, between the first and second rows behind the edge's own. A barrier for descending counts from the lowest site at the brink, or from the terrace's if the brink has none. An Ehrlich–Schwoebel barrier is the descent's saddle less that of the terrace's hop. In an exchange the adatom takes the place of an atom of the edge, and pushes it out to the step's foot. Exchange on the terrace and along the foot isn't covered, though on some (100) faces it is the terrace's easier move.", "doubts": ["Some of these results are doubtful; see the notes after them."], "energies_eV": {"barrier for hopping on the terrace": {"RPBE": 1.018, "r²SCAN+rVV10": 1.074}, "barrier for hopping along the step's foot": {"RPBE": 0.383, "r²SCAN+rVV10": 0.499}, "barrier for descending by a hop": {"RPBE": 1.448, "r²SCAN+rVV10": 1.479}, "Ehrlich–Schwoebel barrier, by a hop": {"RPBE": 0.444, "r²SCAN+rVV10": 0.37}, "barrier for descending by exchange": {"RPBE": 0.783, "r²SCAN+rVV10": 0.721}, "Ehrlich–Schwoebel barrier, by exchange": {"RPBE": -0.221, "r²SCAN+rVV10": -0.388}, "energy at the step's foot, from the terrace": {"RPBE": -0.272, "r²SCAN+rVV10": -0.569}, "adsorption energy at the step's foot": {"RPBE": -5.909, "r²SCAN+rVV10": -6.785}, "adsorption energy in the rearranged structure": {"RPBE": -6.076}}, "rates_per_second": {"about": "At 25, 100, 250 and 400 °C, for crossing one copy of that saddle from the site that its barrier counts from, by transition-state theory with no tunnelling or recrossing. Every method takes RPBE's prefactors, which treat the adatom alone, on a held slab, as a quantum harmonic oscillator. The prefactors haven't been checked against measurements, and an error of 0.1 eV in a barrier changes a rate 49-fold at 25 °C and 5.6-fold at 400 °C.", "hopping on the terrace": {"prefactor": "2.2e12, 2.2e12, 2.2e12, 2.2e12 (from vibrations of 2.6, 2.6 and 4.2 THz at the site, and 2.7 and 4.6 THz across the saddle)", "RPBE": "1.4e-5, 4.0e-2, 3.5e2, 5.3e4", "r²SCAN+rVV10": "1.6e-6, 7.0e-3, 1.0e2, 2.0e4"}, "hopping along the step's foot": {"prefactor": "2.6e12, 2.6e12, 2.6e12, 2.5e12 (from vibrations of 2.5, 3.0 and 3.9 THz at the site, and 2.7 and 4.2 THz across the saddle)", "RPBE": "8.6e5, 1.7e7, 5.2e8, 3.5e9", "r²SCAN+rVV10": "9.4e3, 4.7e5, 4.0e7, 4.7e8"}, "descending by a hop": {"prefactor": "2.1e12, 2.1e12, 2.1e12, 2.1e12 (from vibrations of 2.5, 2.5 and 4.3 THz at the site, and 2.7 and 4.6 THz across the saddle)", "RPBE": "7.2e-13, 5.9e-8, 2.4e-2, 3.1e1", "r²SCAN+rVV10": "2.1e-13, 2.3e-8, 1.2e-2, 1.8e1"}, "descending by exchange": {"prefactor": "2.2e12, 2.2e12, 2.2e12, 2.2e12 (assumed to be that for hopping on the terrace, so these rates may be tenfold off or more)", "RPBE": "1.3e-1, 5.9e1, 6.4e4, 3.1e6", "r²SCAN+rVV10": "1.4e0, 4.1e2, 2.5e5, 8.9e6"}}, "sites_and_saddles_in_RPBE": {"terrace site": {"nearest_neighbours_A": "4 Co at 2.43", "distance_beyond_the_edge's_row_A": -3.73, "height_over_the_edge's_row_A": 1.71, "most_displaced_atom_of_the_slab": "Co, by 0.09 Å", "adatom's_Bader_charge_e": -0.56, "adatom's_Hirshfeld_moment_muB_along_the_top_layer's": 1.39, "change_in_the_work_function_eV": -0.03, "atoms_around_the_adatom_A": "Ir 0.00 0.00 0.00; Co -1.29 -1.04 -1.77; Co 1.30 -1.04 -1.77; Co 1.30 1.52 -1.38; Co -1.29 1.52 -1.38; Co 0.00 0.51 -3.31; Co 0.00 2.99 -2.94; Co 0.00 -1.96 -3.70; Co -2.50 0.51 -3.33; Co 2.50 0.51 -3.33"}, "saddle on the terrace": {"energy_over_the_terrace_site_eV": 1.018, "nearest_neighbours_A": "2 Co at 2.30", "distance_beyond_the_edge's_row_A": -3.72, "height_over_the_edge's_row_A": 1.86, "most_displaced_atom_of_the_slab": "Co, by 0.10 Å", "adatom's_Bader_charge_e": -0.47, "adatom's_Hirshfeld_moment_muB_along_the_top_layer's": 1.56, "change_in_the_work_function_eV": -0.04, "adatom's_rough_share_of_the_motion_along_the_path": 0.89, "atoms_around_the_adatom_A": "Ir 0.00 0.00 0.00; Co 0.00 -1.03 -2.05; Co 0.01 1.60 -1.65; Co -2.47 1.49 -1.55; Co 2.48 1.49 -1.55; Co 2.48 -0.97 -1.93; Co -2.48 -0.96 -1.93; Co 1.27 0.53 -3.51; Co -1.27 0.54 -3.51; Co 0.00 3.98 -1.28"}, "site at the brink": {"energy_over_the_terrace_site_eV": 0.013, "nearest_neighbours_A": "3 Co at 2.43, 1 Co at 2.44", "distance_beyond_the_edge's_row_A": -1.18, "height_over_the_edge's_row_A": 1.72, "most_displaced_atom_of_the_slab": "Co, by 0.08 Å", "adatom's_Bader_charge_e": -0.56, "adatom's_Hirshfeld_moment_muB_along_the_top_layer's": 1.35, "change_in_the_work_function_eV": -0.01, "atoms_around_the_adatom_A": "Ir 0.00 0.00 0.00; Co 1.27 1.44 -1.48; Co -1.27 1.45 -1.48; Co -1.29 -1.04 -1.79; Co 1.29 -1.04 -1.79; Co 0.00 0.48 -3.34; Co 0.00 2.99 -2.93"}, "saddle of the descent by a hop": {"energy_over_the_terrace_site_eV": 1.462, "nearest_neighbours_A": "2 Co at 2.29", "distance_beyond_the_edge's_row_A": 0.61, "height_over_the_edge's_row_A": 1.78, "most_displaced_atom_of_the_slab": "Co, by 0.08 Å", "adatom's_Bader_charge_e": -0.42, "adatom's_Hirshfeld_moment_muB_along_the_top_layer's": 1.56, "change_in_the_work_function_eV": 0.05, "adatom's_rough_share_of_the_motion_along_the_path": 0.92, "atoms_around_the_adatom_A": "Ir 0.00 0.00 0.00; Co -1.33 -0.33 -1.83; Co 1.33 -0.34 -1.83; Co 0.00 1.26 -3.20; Co -1.26 -2.76 -2.18; Co 1.25 -2.78 -2.19; Co 0.00 -1.27 -3.68"}, "saddle of the descent by exchange": {"energy_over_the_terrace_site_eV": 0.797, "nearest_neighbours_A": "1 Co at 2.35, 1 Co at 2.37, 1 Co at 2.43, 1 Co at 2.57, 1 Co at 2.70", "distance_beyond_the_edge's_row_A": -0.86, "height_over_the_edge's_row_A": 1.12, "most_displaced_atom_of_the_slab": "Co, by 1.17 Å, with its neighbours 1 Co at 2.28, 1 Co at 2.30, 1 Ir at 2.37, 1 Co at 2.58 Å", "adatom's_Bader_charge_e": -0.62, "adatom's_Hirshfeld_moment_muB_along_the_top_layer's": 1.19, "change_in_the_work_function_eV": 0.08, "adatom's_rough_share_of_the_motion_along_the_path": 0.42, "atoms_around_the_adatom_A": "Ir 0.00 0.00 0.00; Co -0.96 -1.71 -1.30; Co -0.73 2.15 -0.67; Co 1.95 1.11 -0.93; Co 1.74 -1.43 -1.24; Co 0.44 0.11 -2.66; Co -3.05 1.05 -0.96; Co -1.99 0.05 -2.81; Co 0.65 2.60 -2.46; Co -3.34 -1.39 -1.30; Co 0.52 -2.40 -3.19; Co 3.03 0.08 -2.79; Co -1.98 2.60 -2.52"}, "site at the step's foot": {"energy_over_the_terrace_site_eV": -0.272, "nearest_neighbours_A": "2 Co at 2.45, 2 Co at 2.47, 1 Co at 2.54", "distance_beyond_the_edge's_row_A": 2.58, "height_over_the_edge's_row_A": 0.02, "most_displaced_atom_of_the_slab": "Co, by 0.09 Å", "adatom's_Bader_charge_e": -0.56, "adatom's_Hirshfeld_moment_muB_along_the_top_layer's": 1.25, "change_in_the_work_function_eV": 0.02, "atoms_around_the_adatom_A": "Ir 0.00 0.00 0.00; Co -1.29 1.49 -1.46; Co 1.29 1.49 -1.46; Co -1.31 -1.00 -1.84; Co 1.31 -1.00 -1.84; Co 0.00 -2.52 -0.38; Co 0.00 0.52 -3.42; Co 2.53 -2.56 -0.39; Co -2.53 -2.57 -0.39"}, "saddle along the step's foot": {"energy_over_the_terrace_site_eV": 0.112, "nearest_neighbours_A": "1 Co at 2.36, 1 Co at 2.45, 1 Co at 2.48, 1 Co at 2.51", "distance_beyond_the_edge's_row_A": 2.13, "height_over_the_edge's_row_A": 0.31, "most_displaced_atom_of_the_slab": "Co, by 0.24 Å", "adatom's_Bader_charge_e": -0.55, "adatom's_Hirshfeld_moment_muB_along_the_top_layer's": 1.22, "change_in_the_work_function_eV": 0.08, "adatom's_rough_share_of_the_motion_along_the_path": 0.69, "atoms_around_the_adatom_A": "Ir 0.00 0.00 0.00; Co -0.08 -0.55 -2.29; Co 1.24 -2.03 -0.59; Co -1.36 -1.99 -0.59; Co -0.08 1.87 -1.67; Co 2.42 -0.45 -1.99; Co -2.58 -0.46 -2.02; Co 2.42 2.01 -1.73; Co -2.59 2.01 -1.73; Co -0.08 -3.01 -2.46; Co 1.19 1.02 -3.65; Co -1.35 1.02 -3.65"}, "rearranged structure": {"energy_over_the_terrace_site_eV": -0.438, "nearest_neighbours_A": "2 Co at 2.52, 1 Co at 2.53, 2 Co at 2.54, 1 Co at 2.55, 1 Co at 2.56", "distance_beyond_the_edge's_row_A": 0.0, "height_over_the_edge's_row_A": 0.14, "most_displaced_atom_of_the_slab": "Co, by 2.44 Å, with its neighbours 1 Co at 2.35, 1 Co at 2.49, 2 Co at 2.50, 1 Co at 2.51, 3 Co at 2.53, 1 Co at 2.54, 1 Ir at 2.54, 1 Co at 2.57 Å", "adatom's_Bader_charge_e": -0.65, "adatom's_Hirshfeld_moment_muB_along_the_top_layer's": 0.98, "change_in_the_work_function_eV": 0.02, "atoms_around_the_adatom_A": "Ir 0.00 0.00 0.00; Co 0.01 -2.47 -0.48; Co 1.27 -0.93 -1.97; Co -1.27 -0.94 -1.97; Co 1.24 1.57 -1.56; Co -1.27 1.57 -1.55; Co -2.55 0.02 -0.11; Co 2.55 0.05 -0.09; Co -2.52 -2.44 -0.47; Co 2.53 -2.44 -0.46; Co 2.51 2.56 0.15; Co 0.00 0.60 -3.54"}}, "clean_surface": {"work_function_eV": {"RPBE": 4.29, "r²SCAN+rVV10": 4.43}, "largest_Hirshfeld_moment_of_an_atom_muB": {"RPBE": 1.94, "r²SCAN+rVV10": 1.98}}, "free_atom": {"moment_muB": {"RPBE": 3.0, "r²SCAN+rVV10": 3.0}}, "notes_on_the_results": {"doubts": ["The search met a structure in which the atom has gone beneath the surface, or displaced or reacted with its atoms, and which is 0.17 eV lower in RPBE. So any barriers are those of a metastable adatom, and the barrier to that structure, which wasn't calculated, may be lower."]}, "run_times": ["r²SCAN+rVV10 relaxation of a bulk metal in the DFT code (1 atoms): 13 s on 8 vCPUs (AMD EPYC).", "r²SCAN+rVV10 relaxation of a clean slab (80 atoms): 1,008 s on 16 vCPUs (AMD EPYC).", "RPBE relaxation of a bulk metal in the DFT code (1 atoms): 6 s on 8 vCPUs (AMD EPYC).", "RPBE relaxation of a clean slab, 2 runs (80 atoms): 89 to 420 s each on 16 vCPUs (AMD EPYC, Intel Xeon).", "search for sites and paths on the learned potential PET-OMat-S v1.0.0 (81 atoms): 345 s on 8 vCPUs (AMD EPYC).", "RPBE single points that steer the search in the DFT code, 7 runs (81 atoms): 131 to 261 s each on 16 vCPUs (AMD EPYC, AMD EPYC 9755, Intel Xeon).", "search for sites and paths on the learned potential PET-OMat-S v1.0.0, corrected to the DFT points so far, 4 runs (81 atoms): 201 to 436 s each on 8 vCPUs (AMD EPYC).", "RPBE points that settle a minimum, and its search for lower states, in the DFT code, 5 runs (81 atoms): 404 to 2,760 s each on 16 vCPUs (AMD EPYC, Intel Xeon, Intel Xeon 6975P-C).", "RPBE points that settle a saddle, and its search for lower states, in the DFT code, 4 runs (81 atoms): 568 to 2,656 s each on 16 vCPUs (AMD EPYC 9755, Intel Xeon).", "RPBE single point of a clean slab, with the search for lower states, in the DFT code (80 atoms): 527 s on 16 vCPUs (Intel Xeon).", "RPBE states of a free atom in the DFT code (1 atoms): 49 s on 8 vCPUs (AMD EPYC).", "RPBE single points for the adatom's vibrations in the DFT code, 6 runs (81 atoms): 512 to 834 s each on 16 vCPUs (AMD EPYC, Intel Xeon, Intel Xeon 6975P-C, Intel Xeon Platinum 8375C).", "r²SCAN+rVV10 single point of a clean slab, with the search for lower states, in the DFT code (80 atoms): 1,018 s on 16 vCPUs (Intel Xeon 6975P-C).", "r²SCAN+rVV10 states of a free atom in the DFT code (1 atoms): 242 s on 8 vCPUs (AMD EPYC).", "r²SCAN+rVV10 points that settle a minimum, and its search for lower states, in the DFT code, 3 runs (81 atoms): 1,335 to 2,629 s each on 16 vCPUs (AMD EPYC).", "r²SCAN+rVV10 points that settle a saddle, and its search for lower states, in the DFT code, 4 runs (81 atoms): 1,056 to 3,549 s each on 16 vCPUs (AMD EPYC, AMD EPYC 9755, Intel Xeon Platinum 8375C)."]}